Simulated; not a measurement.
{"material": "amorphous Al₀.₈Sr₀.₂O₁.₀₂N₀.₂₅ on InP", "family": "amorphous insulators on silicon, germanium and other cubic channels", "design": {"channel": "InP", "host": "Al", "guest": "Sr", "share": 0.2, "nitrogen": 0.2}, "what": "one cell of amorphous Al₀.₈Sr₀.₂O₁.₀₂N₀.₂₅", "formula": "Al44Sr11N14O56", "method": "Quenched from the melt with the learned potential PET-MAD, which also gave the vibrations, and relaxed with its cell in r²SCAN (our DFT code). The gap with vibrations is from one snapshot, so its difference from the gap at rest is noisy. A gap is at Γ. It passes over one filled level for every 20 anions, and up to as many empty ones that are spread over fewer than ten atoms. Our DFT code is version 0.2.0, and VASP is version 6.6.1, in our patched build r10. PET-MAD gives forces in two ways, as the gradient of its energy and by a quicker direct prediction, which needn't agree with it. This cell was quenched with the gradient, and the glasses in the method's own check against measurements with the direct forces. The optical permittivity is from r²SCAN in VASP.", "check_against_measurements": {"summary": "This method failed its check, against internal photoemission from one group on 12 channels and photoemission from seven groups on silicon. Between channels, a change in the insulator's conduction edge over the channel's valence edge was 0.68 eV off (root mean square), where 0.5 was allowed and predicting no change gives 0.70. A change of insulator was 0.69 eV off for electrons, against 0.64, and 0.87 for holes, against 0.92. Without silica, both were about twice as far off as predicting no change. Against internal photoemission, the conduction edges of insulators other than silica lay 0.5 eV too low on silicon, on average, and 0.5 eV too high on germanium. Barriers for holes were 0.7 eV too high on average, and Al₂O₃'s and HfO₂'s on silicon 0.9 to 2.3 eV too high. Nine of the alloy channels weren't compared, SiGe among them. The channel's gap, which the barrier for electrons subtracts, is unchecked, as are the density, the permittivity and the bonds.", "properties": {}}, "caveats": ["By our own rule, a cell is partly crystallised if its cations' strongest Bragg peak is over half a perfect crystal's. Glassy ones have 0.15 to 0.4 of it, and some lie between.", "The hybrid's gaps of these glasses can miss those of real films by about 2 eV either way. Silica's is 9.9 eV against a measured 8.9 (Afanas'ev and Stesmans, 2000)."], "quench_ps": 13.8, "partly_crystallised": false, "density_g_cm3": 3.307, "optical_permittivity_zz": 3.037, "gap_ev": {"r2scan": 3.344, "hse06": 4.222, "dielectric_dependent_pbe0": 5.633, "dielectric_dependent_pbe0_with_vibrations": 5.618}, "cations": {"Al": {"anions_around": 4.023, "median_bond_angstrom": 1.799}, "Sr": {"anions_around": 6.364, "median_bond_angstrom": 2.603}}, "largest_force_left_ev_angstrom": 0.025, "structure_from_learned_potential": {"lattice_angstrom": [[11.774, 0.0, 0.0], [0.0, 11.774, 0.0], [0.0, 0.0, 11.774]], "sites_fractional": [["Sr", 0.5993, 0.5457, 0.3384], ["O", 0.7829, 0.6038, 0.3725], ["N", 0.1667, 0.9645, 0.0498], ["O", 0.5481, 0.8558, 0.741], ["O", 0.0562, 0.5827, 0.3435], ["O", 0.3075, 0.3957, 0.2674], ["O", 0.9528, 0.8087, 0.3009], ["Al", 0.5833, 0.9961, 0.6737], ["N", 0.1324, 0.7749, 0.4819], ["Sr", 0.7232, 0.321, 0.5643], ["O", 0.7074, 0.7797, 0.5338], ["N", 0.1022, 0.3434, 0.9101], ["N", 0.2997, 0.365, 0.0287], ["O", 0.5118, 0.2808, 0.5945], ["Al", 0.605, 0.0636, 0.0749], ["O", 0.9205, 0.6028, 0.186], ["Al", 0.8782, 0.8453, 0.1711], ["Al", 0.9971, 0.2292, 0.7015], ["Sr", 0.6404, 0.9253, 0.3004], ["Al", 0.0925, 0.8332, 0.0305], ["O", 0.9657, 0.178, 0.0685], ["Al", 0.6618, 0.8144, 0.0364], ["Al", 0.3271, 0.4975, 0.3692], ["Al", 0.4249, 0.0578, 0.8964], ["Al", 0.2607, 0.2841, 0.8934], ["Sr", 0.1852, 0.9702, 0.8118], ["Al", 0.9669, 0.2739, 0.9499], ["Sr", 0.8481, 0.0029, 0.8395], ["O", 0.1361, 0.9858, 0.5234], ["Al", 0.8245, 0.4751, 0.8889], ["Al", 0.2002, 0.6764, 0.8154], ["Al", 0.7694, 0.6373, 0.5178], ["Sr", 0.492, 0.5123, 0.9798], ["O", 0.9526, 0.523, 0.8353], ["Al", 0.0724, 0.4514, 0.791], ["Sr", 0.4465, 0.2485, 0.1742], ["Al", 0.9204, 0.664, 0.3475], ["O", 0.584, 0.9225, 0.0955], ["O", 0.3378, 0.2985, 0.7649], ["O", 0.4375, 0.1648, 0.3914], ["Al", 0.1842, 0.1197, 0.5641], ["O", 0.702, 0.4993, 0.168], ["Al", 0.4213, 0.0409, 0.4767], ["N", 0.7463, 0.7628, 0.1535], ["Sr", 0.0785, 0.3846, 0.4587], ["O", 0.1498, 0.7717, 0.1567], ["Al", 0.1765, 0.6463, 0.4104], ["N", 0.801, 0.2572, 0.1978], ["O", 0.3553, 0.6743, 0.0462], ["N", 0.7574, 0.1281, 0.4166], ["Al", 0.2134, 0.3325, 0.1719], ["Al", 0.0464, 0.8961, 0.4113], ["O", 0.3802, 0.9169, 0.9108], ["Al", 0.9601, 0.2632, 0.2037], ["Al", 0.1425, 0.1262, 0.3125], ["O", 0.7364, 0.0219, 0.6668], ["O", 0.7389, 0.4186, 0.7785], ["O", 0.7163, 0.6661, 0.7542], ["O", 0.5544, 0.7353, 0.9489], ["Al", 0.5546, 0.8047, 0.5171], ["O", 0.6139, 0.1205, 0.212], ["O", 0.4409, 0.4415, 0.4451], ["Al", 0.4058, 0.7762, 0.9506], ["Al", 0.21, 0.1043, 0.0564], ["O", 0.2902, 0.8705, 0.6694], ["O", 0.1311, 0.9724, 0.3033], ["O", 0.4928, 0.127, 0.0068], ["Sr", 0.6387, 0.2479, 0.8703], ["Al", 0.2374, 0.8777, 0.5325], ["Al", 0.6569, 0.5337, 0.7221], ["Sr", 0.3806, 0.4928, 0.6475], ["O", 0.7809, 0.589, 0.9739], ["O", 0.6122, 0.3222, 0.3654], ["O", 0.1176, 0.6532, 0.6957], ["O", 0.3501, 0.7107, 0.8171], ["Al", 0.3847, 0.7919, 0.3336], ["O", 0.2275, 0.5215, 0.4815], ["O", 0.8431, 0.9993, 0.206], ["Al", 0.2582, 0.668, 0.1569], ["O", 0.1583, 0.5578, 0.1041], ["Al", 0.411, 0.7931, 0.7039], ["N", 0.9049, 0.9599, 0.4688], ["O", 0.1237, 0.7732, 0.898], ["Al", 0.4862, 0.2952, 0.4465], ["O", 0.4589, 0.7119, 0.5899], ["O", 0.1977, 0.5305, 0.8527], ["O", 0.5269, 0.7632, 0.3717], ["Al", 0.8192, 0.0763, 0.5497], ["O", 0.0465, 0.3701, 0.6687], ["Al", 0.7332, 0.3679, 0.1045], ["O", 0.525, 0.5104, 0.781], ["N", 0.9149, 0.6909, 0.5176], ["Al", 0.7852, 0.6147, 0.1225], ["N", 0.0628, 0.3735, 0.2108], ["O", 0.2787, 0.134, 0.9229], ["Al", 0.8781, 0.0594, 0.3464], ["O", 0.7353, 0.0952, 0.0008], ["O", 0.3341, 0.1102, 0.5887], ["N", 0.2234, 0.1764, 0.1879], ["O", 0.6844, 0.5269, 0.5716], ["N", 0.5422, 0.9612, 0.5283], ["O", 0.3506, 0.8652, 0.2111], ["O", 0.7335, 0.8485, 0.9046], ["O", 0.8917, 0.197, 0.601], ["Al", 0.8286, 0.1227, 0.1124], ["Al", 0.4187, 0.1994, 0.6829], ["O", 0.944, 0.8396, 0.6824], ["Al", 0.6381, 0.7685, 0.8228], ["Al", 0.1866, 0.4627, 0.9885], ["O", 0.1675, 0.2009, 0.4411], ["Al", 0.0357, 0.7323, 0.6042], ["O", 0.6016, 0.3406, 0.0415], ["N", 0.3051, 0.6494, 0.3108], ["N", 0.5037, 0.0988, 0.7669], ["Al", 0.6929, 0.2099, 0.306], ["O", 0.9462, 0.8471, 0.0374], ["O", 0.9908, 0.1537, 0.3047], ["Sr", 0.907, 0.7193, 0.861], ["Al", 0.0445, 0.5251, 0.2008], ["Al", 0.2122, 0.909, 0.1903], ["O", 0.3433, 0.9082, 0.4318], ["O", 0.1172, 0.1413, 0.6944], ["Al", 0.8524, 0.837, 0.5557], ["O", 0.9248, 0.197, 0.8304], ["O", 0.8432, 0.3612, 0.988]]}, "structure_after_r2scan": {"lattice_angstrom": [[11.825, -0.051, 0.259], [-0.051, 11.741, -0.067], [0.259, -0.067, 11.734]], "sites_fractional": [["Sr", 0.6, 0.5465, 0.3427], ["O", 0.7842, 0.6005, 0.3756], ["N", 0.1663, 0.9665, 0.0529], ["O", 0.5499, 0.8548, 0.7398], ["O", 0.053, 0.5847, 0.341], ["O", 0.3111, 0.3999, 0.2613], ["O", 0.9497, 0.809, 0.2996], ["Al", 0.5827, 0.9951, 0.6716], ["N", 0.1291, 0.7762, 0.4799], ["Sr", 0.7215, 0.3203, 0.5601], ["O", 0.7039, 0.7807, 0.5298], ["N", 0.1043, 0.3437, 0.9085], ["N", 0.2985, 0.3682, 0.023], ["O", 0.5113, 0.2814, 0.5925], ["Al", 0.6073, 0.0595, 0.0762], ["O", 0.92, 0.601, 0.1826], ["Al", 0.8778, 0.8433, 0.172], ["Al", 0.9936, 0.2301, 0.7018], ["Sr", 0.6442, 0.9238, 0.2998], ["Al", 0.094, 0.8337, 0.0334], ["O", 0.9684, 0.1777, 0.0658], ["Al", 0.6634, 0.8104, 0.0361], ["Al", 0.3248, 0.4976, 0.3689], ["Al", 0.4274, 0.057, 0.8981], ["Al", 0.2603, 0.2843, 0.8918], ["Sr", 0.1897, 0.9727, 0.8154], ["Al", 0.9676, 0.2754, 0.9497], ["Sr", 0.8538, 0.0005, 0.8308], ["O", 0.1358, 0.9844, 0.5296], ["Al", 0.8246, 0.4742, 0.8903], ["Al", 0.1994, 0.6802, 0.8099], ["Al", 0.7669, 0.6375, 0.5217], ["Sr", 0.4946, 0.5084, 0.9864], ["O", 0.9542, 0.5208, 0.8358], ["Al", 0.0744, 0.4491, 0.7909], ["Sr", 0.4473, 0.244, 0.179], ["Al", 0.9193, 0.6658, 0.3491], ["O", 0.586, 0.9188, 0.0987], ["O", 0.3342, 0.2995, 0.7601], ["O", 0.4367, 0.1641, 0.3921], ["Al", 0.1828, 0.1198, 0.5676], ["O", 0.7013, 0.4984, 0.1707], ["Al", 0.4204, 0.0394, 0.4773], ["N", 0.7457, 0.7621, 0.1538], ["Sr", 0.0692, 0.3821, 0.4592], ["O", 0.1513, 0.7728, 0.157], ["Al", 0.172, 0.645, 0.4089], ["N", 0.8038, 0.2565, 0.1985], ["O", 0.3573, 0.6718, 0.0452], ["N", 0.7594, 0.1318, 0.4183], ["Al", 0.2166, 0.337, 0.1683], ["Al", 0.0468, 0.899, 0.4146], ["O", 0.3826, 0.9153, 0.9099], ["Al", 0.9626, 0.2623, 0.2019], ["Al", 0.1424, 0.1294, 0.3143], ["O", 0.7359, 0.0179, 0.6647], ["O", 0.7389, 0.419, 0.7824], ["O", 0.7193, 0.6662, 0.7493], ["O", 0.5556, 0.7352, 0.9469], ["Al", 0.5529, 0.8044, 0.5125], ["O", 0.6166, 0.1185, 0.2137], ["O", 0.435, 0.4399, 0.4441], ["Al", 0.4072, 0.7737, 0.948], ["Al", 0.2117, 0.1059, 0.0586], ["O", 0.289, 0.8655, 0.6688], ["O", 0.1328, 0.9753, 0.3065], ["O", 0.4974, 0.1211, 0.0086], ["Sr", 0.6486, 0.2415, 0.8727], ["Al", 0.2349, 0.876, 0.5342], ["Al", 0.6582, 0.5319, 0.7261], ["Sr", 0.3846, 0.4929, 0.6526], ["O", 0.7783, 0.5898, 0.9741], ["O", 0.6132, 0.3223, 0.3658], ["O", 0.1106, 0.6643, 0.6971], ["O", 0.3502, 0.7098, 0.815], ["Al", 0.3838, 0.7929, 0.3295], ["O", 0.2188, 0.5204, 0.4789], ["O", 0.8449, 0.999, 0.2063], ["Al", 0.257, 0.6674, 0.1565], ["O", 0.1575, 0.5596, 0.1009], ["Al", 0.4121, 0.7943, 0.7026], ["N", 0.9044, 0.9625, 0.4685], ["O", 0.127, 0.7767, 0.8985], ["Al", 0.4851, 0.2956, 0.4467], ["O", 0.4605, 0.7094, 0.5887], ["O", 0.1963, 0.5333, 0.8452], ["O", 0.5241, 0.7641, 0.3673], ["Al", 0.8196, 0.0787, 0.549], ["O", 0.0476, 0.369, 0.6681], ["Al", 0.7341, 0.3656, 0.1085], ["O", 0.5249, 0.5091, 0.7857], ["N", 0.9111, 0.6948, 0.5187], ["Al", 0.786, 0.6139, 0.1236], ["N", 0.0645, 0.3739, 0.2102], ["O", 0.2832, 0.1351, 0.9238], ["Al", 0.8798, 0.0594, 0.3452], ["O", 0.7397, 0.0919, 0.0015], ["O", 0.3316, 0.1092, 0.5919], ["N", 0.2261, 0.1805, 0.1887], ["O", 0.683, 0.5231, 0.5741], ["N", 0.5399, 0.9611, 0.5276], ["O", 0.35, 0.867, 0.2095], ["O", 0.7361, 0.8478, 0.9022], ["O", 0.8901, 0.2, 0.6024], ["Al", 0.8304, 0.1206, 0.1114], ["Al", 0.4189, 0.1987, 0.6831], ["O", 0.9363, 0.8441, 0.6833], ["Al", 0.6408, 0.7703, 0.8194], ["Al", 0.1882, 0.4658, 0.9831], ["O", 0.164, 0.2004, 0.4455], ["Al", 0.0293, 0.7364, 0.6044], ["O", 0.6052, 0.3361, 0.0463], ["N", 0.3037, 0.6498, 0.309], ["N", 0.5035, 0.1007, 0.7652], ["Al", 0.6937, 0.2082, 0.3072], ["O", 0.9485, 0.8456, 0.0374], ["O", 0.992, 0.1559, 0.3043], ["Sr", 0.9103, 0.7186, 0.8614], ["Al", 0.0423, 0.5248, 0.199], ["Al", 0.2134, 0.9103, 0.19], ["O", 0.3432, 0.9082, 0.432], ["O", 0.1109, 0.1398, 0.6993], ["Al", 0.8468, 0.8403, 0.5576], ["O", 0.9182, 0.2011, 0.8321], ["O", 0.8448, 0.3633, 0.9905]]}, "run_times": ["r²SCAN and HSE06 on the channel's crystal in our DFT code (8 atoms): 28 s on 16 vCPUs (AMD EPYC).", "melt and quench of the insulator on the channel with PET-MAD, 10 runs (269 atoms): 1,172 to 1,693 s each on 16 vCPUs (AMD EPYC, Intel Xeon).", "r²SCAN relaxation of the stack in our DFT code, 10 runs (269 atoms): 198 to 366 s each on 16 vCPUs (AMD EPYC, Intel Xeon).", "melt, quench and vibrations of the glass with PET-MAD, on its energy's gradient, 6 runs (125 atoms): 3,577 to 3,796 s each on 4 vCPUs (AMD EPYC).", "r²SCAN relaxation of the glass in our DFT code, 6 runs (125 atoms): 117 to 404 s each on 16 vCPUs (AMD EPYC).", "levels of the glass in our DFT code, once with HSE06 and twice with dielectric-dependent PBE0, 6 runs (125 atoms): 162 to 287 s each on 16 vCPUs (AMD EPYC, Intel Xeon)."]}